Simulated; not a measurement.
{"formula": "SrLa2P", "space_group": "R-3m", "property": "magnetic ground state among collinear orders", "method": {"name": "r²SCAN+rVV10", "program": "dft", "known_error": "On metals with no moment on V to Ni or in an f shell in our tests, it told rightly whether a magnet has a net moment or is an antiferromagnet in 4 of 7, gave moments to 7 of 18 that have no magnetic order, and made weak magnets' moments several times too large. Its competing phases and elements may have used any of our builds. Put on one zero, their energies agreed within 0.13 meV per atom in nine of ten, but about one magnetic run in fifty ended in another state."}, "notes": ["The moments are spins alone, and a site's is that within a sphere whose radius is about 0.4 of its atom's shortest bond."], "caution": "Some of these results are doubtful; see the notes after them.", "structure": {"cell": {"a": 4.168, "c": 31.509}, "sites": [["Sr", "3a", 0, 0, 0], ["La", "6c", 0, 0, 0.2192], ["P", "3b", 0, 0, 0.5]], "relaxed_in": "r²SCAN+rVV10", "starting_structure": "a calculated one from the Alexandria database"}, "values": {"magnetic_order": "antiferromagnetic", "kind_of_order_is_decided_in_this_method": true, "net_moment_μB_per_formula_unit": 0.0, "site_moments_μB": {"La": [0.11, -0.11]}, "list_of_orders": [{"order": "the ground state's order", "energy_meV_per_magnetic_atom": -40}, {"order": "another order", "energy_meV_per_magnetic_atom": -36}, {"order": "spins opposed in none of the Sr–Sr pairs at 4.18 Å and all at 10.79 Å", "energy_meV_per_magnetic_atom": -14.7}, {"order": "parallel spins", "energy_meV_per_magnetic_atom": 0}]}, "ground_state": {"method": "r²SCAN+rVV10", "program": "dft", "energy_above_hull_meV_per_atom": 70}, "notes_on_the_results": {"notes": ["By their coarse meshes of k-points, the list's energies can be several meV off.", "Spins are opposed in all of the La–La pairs at 4.09 Å and in none at 4.17 Å. The spins form alternating (001) layers, 3.3 to 7.2 Å apart. Only some starts reach its moments, and DFT often gives such a metal moments that the real one lacks, so this one's may not be real.", "This is the lowest state found from seven collinear starts. The list's distances and energies, per La, are from rougher runs with fewer k-points, on the structure relaxed from parallel spins. With the two compared states relaxed and with the full k-points, this state lies 42 meV per La below parallel spins. Most of the moment lies outside the spheres of the atoms that count as magnetic, so these energies aren't couplings between those atoms' spins. The list leaves out further states, from +3.0 up."]}}